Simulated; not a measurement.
{"material": "amorphous SiO₂/largely crystalline HfO₂ with an oxide layer of 50% Rb and 50% Zr", "family": "dipole layers between amorphous silica and largely crystalline hafnia", "design": {"dopant": "Rb", "codopant": "Zr", "share": 50}, "added_cations_1e14_per_cm2": {"Rb": 3.63, "Zr": 3.63}, "method": "Learned potentials made this structure. NEP89 quenched the two films, and PET-MAD relaxed them, and then, with every mass set to 25 u, melted the middle of the stack at 5000 K, held it at 3200 K for 4.5 ps, cooled it to 1400 K in 9 ps and then to 100 K, and relaxed it. r²SCAN at 500 eV (PAW, Γ point, dipole correction) then relaxed it for up to 12 steps, towards 0.12 eV/Å. Atoms tagged 0 stayed where the potentials put them, and those tagged 2 moved as one body. The undoped stacks' and crystalline oxides' values were calculated beforehand in the DFT code, with the same PAW files. A threshold shift is the vacuum step of a blank, which is the same stack with a layer of HfO₂, less this stack's.", "check_against_measurements": "This method missed its check: for six elements, differences between mean shifts were 0.32 V off, where 0.25 was allowed and predicting no change gives 0.44. That supports a large change's direction, and not its size. The other quantities are unchecked. No measured shift was compared for Rb. No measured shift was compared for Zr.", "limits": "There is no silicon channel, gate metal or fixed charge, and the layer was put at the interface by hand. The potentials have no explicit long-range electrostatics. PET-MAD's energies favour large dipoles more than r²SCAN's do, so it probably exaggerates differences between layers. The slab's free faces can set its gap. The melt's height is fixed by an assumed volume for each oxide, which the added thickness mostly repeats.", "note": "This is one small glass. Its step scatters from glass to glass by 0.6 to 1.2 V, depending on the layer, so only the mean of many is a prediction. A state's shares are as the DFT code divides it among the atoms, and another division would give other shares.", "zero_of_the_shifts": "The blank only adds HfO₂ to HfO₂, which should shift nothing, yet its vacuum step lies 0.26 ± 0.05 V from that of the stack with no layer, for an unknown cause. So the zero of these shifts is unsure by about that much, and those from the blank were mostly more negative than the measured ones.", "threshold_shift_of_all_cells_V": {"mean": -1.13, "standard_error": 0.084, "cells": 127, "mean_from_the_stack_with_no_layer": -0.869}, "r2SCAN": {"vacuum_step_hafnia_less_silica_eV": -1.882, "slab_gap_eV": 2.511, "highest_filled_state_shares": {"Si": 0.05, "O": 0.95, "Hf": 0.0, "Rb": 0.0, "Zr": 0.0}, "lowest_empty_state_shares": {"Si": 0.0, "O": 0.43, "Hf": 0.57, "Rb": 0.0, "Zr": 0.0}, "threshold_shift_V": 0.266, "largest_force_left_eV_per_angstrom": 0.101, "dopants": {"Rb": {"effective_coordination_number": 6.13, "oxygen_bond_angstrom": 3.008, "share_of_its_oxygens_on_Si": 0.48, "share_of_its_oxygens_on_Hf": 0.65}, "Zr": {"effective_coordination_number": 4.26, "oxygen_bond_angstrom": 2.016, "share_of_its_oxygens_on_Si": 0.44, "share_of_its_oxygens_on_Hf": 0.61}}, "Si_O_Si_bridges": 41, "oxygens_on_one_Si": 14, "O_O_bonds": 0}, "structure_from_the_learned_potentials": {"cell_angstrom": [10.5, 10.5, 29.0], "elements": "Si O Si O O O O O O Si O O O O Si Si O Si O Si O O O O Si O Si Si O O Si O O Si Si Si O O O Si O Si O O O Si Si Si Si O O O O O O O O O O O Si Si O O Si O O Si O O O O Hf O O O O O O O O O O O Hf Hf Hf O Hf O O O O O Hf Hf O O Hf O Hf O O O Hf O O O O Hf Hf O O Hf O O O O Hf Hf O O Hf Hf O O Hf O O Hf O O O Hf Hf O O O Hf O Hf O Hf O O O O O Rb O O Zr O Zr Zr Rb Zr O O Rb O Rb", "tags": "111010101100101011100001100001100000100110101101111001101110001000011100111121222112111212221112212122221211222122212111211211122111122112212222111111111111111111", "positions_angstrom": [[6.308, 9.716, 10.707], [0.29, 1.042, 10.438], [1.495, 7.64, 10.264], [9.895, 1.526, 6.095], [7.875, 3.26, 9.864], [2.95, 8.216, 5.372], [1.077, 7.622, 11.819], [3.954, 6.67, 8.797], [8.016, 4.64, 12.123], [1.696, 2.032, 14.567], [7.539, 0.433, 5.326], [5.524, 9.154, 5.297], [8.146, 7.251, 11.434], [8.316, 4.594, 7.738], [4.668, 1.954, 13.944], [4.426, 3.384, 8.62], [1.063, 1.761, 13.084], [7.227, 4.444, 8.932], [2.237, 2.699, 10.181], [0.412, 2.685, 6.638], [1.203, 8.597, 7.284], [1.874, 0.763, 8.262], [1.94, 2.366, 6.221], [6.926, 5.656, 9.972], [7.18, 5.956, 11.565], [10.326, 4.081, 6.073], [7.068, 9.426, 5.768], [8.041, 10.284, 8.367], [0.317, 2.795, 8.266], [5.417, 8.531, 10.022], [10.395, 1.249, 11.995], [9.375, 7.399, 7.318], [2.1, 6.208, 6.867], [9.219, 7.242, 5.7], [4.06, 9.236, 6.027], [2.875, 1.327, 7.072], [0.858, 1.315, 15.739], [3.12, 4.274, 8.292], [8.546, 5.795, 5.375], [7.99, 3.158, 11.474], [6.693, 9.573, 12.254], [1.636, 7.568, 6.094], [5.924, 6.07, 12.58], [5.764, 4.244, 8.267], [6.497, 8.542, 15.299], [5.278, 1.924, 11.162], [8.265, 1.59, 6.203], [4.154, 8.244, 9.053], [10.223, 7.805, 15.14], [4.798, 3.095, 10.191], [7.731, 9.929, 9.903], [0.289, 7.352, 5.168], [3.415, 0.221, 6.028], [0.549, 9.179, 15.08], [2.771, 8.586, 9.919], [9.588, 9.929, 8.031], [9.195, 8.08, 16.425], [5.436, 0.541, 10.357], [9.252, 7.786, 13.814], [7.849, 1.303, 7.782], [10.303, 8.498, 8.081], [2.657, 5.803, 8.341], [1.62, 6.164, 9.566], [7.112, 9.356, 7.4], [8.732, 4.411, 6.194], [4.313, 8.902, 7.578], [8.168, 8.371, 5.166], [1.222, 1.884, 9.338], [3.251, 1.532, 14.666], [0.056, 8.223, 9.674], [4.19, 2.051, 7.718], [7.878, 3.098, 5.702], [2.212, 10.002, 19.268], [2.702, 3.904, 18.171], [9.363, 9.937, 18.653], [5.779, 0.926, 14.516], [0.669, 4.306, 23.833], [4.33, 4.913, 16.306], [4.17, 4.306, 23.833], [0.67, 9.555, 23.833], [9.422, 1.897, 21.824], [3.717, 8.556, 19.45], [4.534, 3.425, 20.036], [7.67, 9.554, 23.832], [1.075, 2.767, 17.303], [4.669, 4.67, 18.245], [5.666, 7.732, 19.596], [4.171, 9.554, 23.833], [2.361, 6.924, 19.57], [5.921, 9.872, 22.013], [5.919, 1.899, 21.824], [9.421, 9.871, 22.012], [5.967, 3.091, 18.012], [1.421, 9.666, 17.54], [9.845, 4.775, 19.087], [2.419, 8.404, 23.404], [4.167, 7.114, 23.771], [3.436, 6.277, 14.396], [9.421, 3.155, 23.406], [8.288, 3.522, 19.64], [4.171, 5.739, 22.303], [7.672, 4.305, 23.834], [7.673, 7.113, 23.774], [4.172, 1.865, 23.78], [9.526, 1.41, 19.55], [2.42, 4.624, 22.015], [7.47, 8.338, 20.299], [9.811, 1.701, 17.6], [9.421, 4.619, 22.011], [5.921, 3.154, 23.407], [9.421, 8.404, 23.404], [7.576, 0.976, 20.116], [0.67, 7.113, 23.777], [4.172, 0.492, 22.308], [2.415, 7.15, 21.82], [4.162, 6.024, 20.079], [0.671, 1.864, 23.779], [0.538, 3.019, 19.48], [5.274, 5.45, 14.466], [10.189, 10.224, 16.651], [2.422, 1.902, 21.825], [0.748, 5.724, 20.177], [7.252, 7.39, 16.815], [2.42, 3.156, 23.408], [0.73, 0.56, 20.266], [3.824, 0.746, 20.167], [2.753, 2.532, 19.85], [5.922, 4.622, 22.015], [5.921, 7.148, 21.821], [6.483, 2.656, 19.866], [6.836, 5.86, 15.604], [2.511, 6.555, 17.646], [2.348, 1.409, 18.243], [7.672, 0.489, 22.306], [0.67, 5.741, 22.304], [8.929, 6.568, 18.715], [6.115, 6.169, 18.363], [7.67, 1.863, 23.775], [0.672, 0.492, 22.307], [0.986, 8.403, 19.873], [7.673, 5.739, 22.304], [9.424, 7.147, 21.822], [5.92, 8.404, 23.403], [2.422, 9.876, 22.016], [6.681, 2.298, 11.917], [0.667, 6.514, 15.222], [4.26, 1.683, 12.391], [5.108, 3.493, 14.106], [2.996, 8.979, 13.684], [6.254, 8.673, 17.959], [8.573, 0.221, 15.383], [7.195, 9.981, 14.246], [10.486, 4.478, 17.28], [2.31, 5.566, 15.926], [9.637, 8.361, 11.992], [8.01, 3.118, 15.737], [9.331, 8.23, 19.754], [1.72, 3.553, 15.245], [9.755, 10.316, 12.424], [2.546, 4.516, 11.946], [9.276, 2.418, 12.093], [4.869, 0.364, 17.154]]}, "structure_after_r2SCAN": {"cell_angstrom": [10.5, 10.5, 29.0], "elements": "Si O Si O O O O O O Si O O O O Si Si O Si O Si O O O O Si O Si Si O O Si O O Si Si Si O O O Si O Si O O O Si Si Si Si O O O O O O O O O O O Si Si O O Si O O Si O O O O Hf O O O O O O O O O O O Hf Hf Hf O Hf O O O O O Hf Hf O O Hf O Hf O O O Hf O O O O Hf Hf O O Hf O O O O Hf Hf O O Hf Hf O O Hf O O Hf O O O Hf Hf O O O Hf O Hf O Hf O O O O O Rb O O Zr O Zr Zr Rb Zr O O Rb O Rb", "tags": "111010101100101011100001100001100000100110101101111001101110001000011100111121222112111212221112212122221211222122212111211211122111122112212222111111111111111111", "positions_angstrom": [[6.274, 9.729, 10.656], [0.229, 1.018, 10.379], [1.471, 7.632, 10.267], [9.895, 1.526, 6.095], [7.849, 3.261, 9.849], [2.95, 8.216, 5.372], [1.024, 7.621, 11.813], [3.954, 6.67, 8.797], [7.968, 4.656, 12.101], [1.596, 2.015, 14.48], [7.539, 0.433, 5.326], [5.524, 9.154, 5.297], [8.065, 7.277, 11.386], [8.316, 4.594, 7.738], [4.591, 1.919, 13.889], [4.426, 3.384, 8.62], [1.014, 1.716, 12.992], [7.222, 4.448, 8.919], [2.206, 2.662, 10.197], [0.412, 2.685, 6.638], [1.203, 8.597, 7.284], [1.874, 0.763, 8.262], [1.94, 2.366, 6.221], [6.909, 5.664, 9.938], [7.124, 5.965, 11.528], [10.326, 4.081, 6.073], [7.068, 9.426, 5.768], [8.041, 10.284, 8.367], [0.317, 2.795, 8.266], [5.396, 8.532, 10.0], [10.322, 1.232, 11.928], [9.375, 7.399, 7.318], [2.1, 6.208, 6.867], [9.219, 7.242, 5.7], [4.06, 9.236, 6.027], [2.875, 1.327, 7.072], [0.732, 1.294, 15.624], [3.12, 4.274, 8.292], [8.546, 5.795, 5.375], [7.946, 3.171, 11.456], [6.583, 9.586, 12.211], [1.636, 7.568, 6.094], [5.847, 6.06, 12.518], [5.764, 4.244, 8.267], [6.381, 8.455, 15.198], [5.253, 1.911, 11.13], [8.265, 1.59, 6.203], [4.131, 8.244, 9.044], [10.07, 7.788, 15.03], [4.768, 3.108, 10.195], [7.724, 9.92, 9.9], [0.289, 7.352, 5.168], [3.415, 0.221, 6.028], [0.424, 9.146, 14.961], [2.747, 8.578, 9.917], [9.588, 9.929, 8.031], [9.067, 8.06, 16.326], [5.436, 0.566, 10.267], [9.079, 7.81, 13.725], [7.849, 1.303, 7.782], [10.303, 8.498, 8.081], [2.657, 5.803, 8.341], [1.611, 6.163, 9.561], [7.112, 9.356, 7.4], [8.732, 4.411, 6.194], [4.313, 8.902, 7.578], [8.168, 8.371, 5.166], [1.2, 1.866, 9.329], [3.155, 1.54, 14.601], [0.039, 8.206, 9.664], [4.19, 2.051, 7.718], [7.878, 3.098, 5.702], [1.98, 10.023, 19.162], [2.445, 3.945, 18.045], [9.136, 9.929, 18.512], [5.684, 0.896, 14.492], [0.397, 4.321, 23.666], [4.144, 4.892, 16.172], [3.898, 4.321, 23.666], [0.398, 9.57, 23.667], [9.15, 1.912, 21.657], [3.466, 8.561, 19.325], [4.291, 3.443, 19.899], [7.398, 9.569, 23.666], [0.853, 2.781, 17.156], [4.429, 4.666, 18.114], [5.411, 7.72, 19.449], [3.899, 9.57, 23.666], [2.099, 6.938, 19.395], [5.649, 9.887, 21.847], [5.646, 1.914, 21.657], [9.149, 9.886, 21.846], [5.681, 3.041, 17.851], [1.278, 9.649, 17.416], [9.586, 4.765, 18.912], [2.147, 8.419, 23.237], [3.895, 7.13, 23.604], [3.318, 6.283, 14.259], [9.149, 3.17, 23.239], [8.036, 3.488, 19.428], [3.899, 5.755, 22.136], [7.4, 4.32, 23.667], [7.401, 7.128, 23.607], [3.9, 1.88, 23.614], [9.268, 1.408, 19.378], [2.148, 4.639, 21.848], [7.224, 8.34, 20.136], [9.626, 1.673, 17.441], [9.149, 4.634, 21.844], [5.649, 3.169, 23.24], [9.149, 8.419, 23.238], [7.312, 0.963, 19.95], [0.398, 7.128, 23.611], [3.9, 0.508, 22.141], [2.142, 7.165, 21.653], [3.878, 6.025, 19.925], [0.399, 1.879, 23.612], [0.282, 3.044, 19.326], [5.152, 5.431, 14.37], [10.048, 10.196, 16.524], [2.15, 1.917, 21.659], [0.466, 5.756, 19.999], [7.117, 7.307, 16.756], [2.148, 3.171, 23.241], [0.468, 0.587, 20.11], [3.588, 0.775, 20.024], [2.5, 2.569, 19.704], [5.65, 4.637, 21.849], [5.649, 7.163, 21.655], [6.22, 2.631, 19.689], [6.695, 5.785, 15.556], [2.32, 6.571, 17.477], [2.109, 1.437, 18.12], [7.4, 0.505, 22.139], [0.398, 5.756, 22.137], [8.647, 6.569, 18.521], [5.904, 6.108, 18.299], [7.398, 1.878, 23.609], [0.4, 0.507, 22.14], [0.734, 8.422, 19.723], [7.401, 5.754, 22.137], [9.152, 7.162, 21.655], [5.648, 8.42, 23.237], [2.15, 9.891, 21.85], [6.647, 2.297, 11.902], [0.488, 6.475, 15.066], [4.228, 1.6, 12.337], [5.012, 3.47, 14.015], [2.896, 9.009, 13.579], [6.004, 8.592, 17.798], [8.465, 0.199, 15.271], [7.084, 9.911, 14.187], [10.206, 4.457, 17.114], [2.162, 5.579, 15.756], [9.566, 8.376, 11.919], [7.797, 3.049, 15.574], [9.087, 8.219, 19.6], [1.574, 3.548, 15.121], [9.651, 10.324, 12.364], [2.319, 4.513, 11.927], [9.247, 2.44, 12.046], [4.589, 0.252, 17.012]]}, "run_times": ["melt and quench of 2 cells with the learned potential PET-MAD, 64 runs (162 atoms): 2,123 to 4,220 s each on 4 vCPUs (AMD EPYC, Intel Xeon).", "r²SCAN relaxation, 127 runs (162 atoms): 100 to 1,238 s each on 16 vCPUs (AMD EPYC, Intel Xeon).", "HSE06 single point, 4 runs (162 atoms): 411 to 592 s each on 16 vCPUs (AMD EPYC)."]}